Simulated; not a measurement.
{"material": "amorphous SiO₂/largely crystalline HfO₂ with an oxide layer of 75% Pm and 25% Eu", "family": "dipole layers between amorphous silica and largely crystalline hafnia", "design": {"dopant": "Eu", "codopant": "Pm", "share": 75}, "added_cations_1e14_per_cm2": {"Eu": 1.81, "Pm": 5.44}, "method": "Learned potentials made this structure. NEP89 quenched the two films, and PET-MAD relaxed them, and then, with every mass set to 25 u, melted the middle of the stack at 5000 K, held it at 3200 K for 4.5 ps, cooled it to 1400 K in 9 ps and then to 100 K, and relaxed it. r²SCAN in VASP at 420 eV (PAW, Γ point, dipole correction) then relaxed it for up to 12 steps, towards 0.12 eV/Å. Atoms tagged 0 stayed where the potentials put them, and those tagged 2 moved as one body. A threshold shift is the vacuum step of a blank, which is the same stack with a layer of HfO₂, less this stack's. The learned potential is poor for open 4f shells, so it melted Y in place of Eu, and only the DFT relaxation tells the two apart. There Eu is trivalent, with its 4f electrons held in the core, so their levels are left out of the gap. The learned potential is poor for open 4f shells, so it melted La in place of Pm, and only the DFT relaxation tells the two apart. There Pm is trivalent, with its 4f electrons held in the core, so their levels are left out of the gap. Our DFT code has no PAW file of Eu, Gd or Yb with 4f in the core, so VASP calculated these cells. The undoped ones are our DFT code's.", "check_against_measurements": "This method missed its check: for six elements, differences between mean shifts were 0.32 V off, where 0.25 was allowed and predicting no change gives 0.44. That supports a large change's direction, and not its size. The other quantities are unchecked. No measured shift was compared for Eu. No measured shift was compared for Pm.", "limits": "There is no silicon channel, gate metal or fixed charge, and the layer was put at the interface by hand. The potentials have no explicit long-range electrostatics. PET-MAD's energies favour large dipoles more than r²SCAN's do, so it probably exaggerates differences between layers. The slab's free faces can set its gap. The melt's height is fixed by an assumed volume for each oxide, which the added thickness mostly repeats.", "note": "This is one small glass. Its step scatters from glass to glass by 0.6 to 1.2 V, depending on the layer, so only the mean of many is a prediction. A state's shares are of its weight inside VASP's PAW spheres, and another division would give other shares.", "caution": "Some of these results are doubtful; see the notes after them.", "zero_of_the_shifts": "The blank only adds HfO₂ to HfO₂, which should shift nothing, yet its vacuum step lies 0.26 ± 0.05 V from that of the stack with no layer, for an unknown cause. So the zero of these shifts is unsure by about that much, and those from the blank were mostly more negative than the measured ones.", "threshold_shift_of_all_cells_V": {"mean": -0.5, "standard_error": 0.063, "cells": 128, "mean_from_the_stack_with_no_layer": -0.236}, "r2SCAN": {"vacuum_step_hafnia_less_silica_eV": -2.022, "slab_gap_eV": 4.061, "highest_filled_state_shares": {"Si": 0.0, "O": 0.96, "Hf": 0.0, "Pm": 0.01, "Eu": 0.02}, "lowest_empty_state_shares": {"Si": 0.0, "O": 0.15, "Hf": 0.83, "Pm": 0.02, "Eu": 0.0}, "threshold_shift_V": 0.089, "largest_force_left_eV_per_angstrom": 0.78, "dopants": {"Eu": {"effective_coordination_number": 4.92, "oxygen_bond_angstrom": 2.285, "share_of_its_oxygens_on_Si": 0.6, "share_of_its_oxygens_on_Hf": 0.4}, "Pm": {"effective_coordination_number": 5.11, "oxygen_bond_angstrom": 2.327, "share_of_its_oxygens_on_Si": 0.4, "share_of_its_oxygens_on_Hf": 0.8}}, "Si_O_Si_bridges": 39, "oxygens_on_one_Si": 18, "O_O_bonds": 0}, "structure_from_the_learned_potentials": {"cell_angstrom": [10.5, 10.5, 30.0], "elements": "Si O O O O Si Si O O O Si O Si O O Si Si O Si Si O O O O O O O Si O O Si O O O O O O O Si O Si Si O O Si O Si O O O O Si O O O O Si O O O Si O O Si O O Si O O Si Si Si O Hf Hf O O O O O O O O Hf O Hf O O O O O Hf O Hf O Hf O O O O O Hf Hf O O Hf Hf O O O O O Hf Hf O O O O Hf Hf O O O O Hf Hf O O O O Hf Hf O O Hf Hf O Hf Hf O O O Hf O O O O Pm Pm O Eu O Pm O Eu O O Pm O O Pm O Pm O", "tags": "00000101101101110010101010110010110000110110010101101101111000011010010022122212111111222121212112212111221211122211112212211211122222211221221111111111111111111111", "positions_angstrom": [[2.89, 8.423, 6.065], [7.888, 6.806, 6.414], [8.286, 2.009, 7.392], [9.665, 8.575, 5.917], [4.387, 8.602, 5.49], [10.201, 6.478, 16.383], [6.776, 9.222, 8.947], [4.134, 3.485, 10.07], [1.61, 2.456, 10.932], [8.072, 8.752, 8.083], [0.875, 8.712, 14.85], [7.979, 6.023, 10.914], [1.938, 3.24, 7.132], [7.156, 10.457, 9.913], [3.453, 3.882, 18.558], [9.311, 5.54, 10.181], [1.843, 8.073, 8.606], [3.144, 2.26, 6.653], [5.196, 7.228, 19.73], [1.388, 6.0, 6.607], [6.063, 2.073, 10.844], [4.971, 0.527, 5.9], [1.04, 9.847, 16.002], [1.742, 9.541, 5.708], [0.048, 6.524, 10.74], [8.966, 5.626, 8.602], [9.691, 4.071, 10.627], [1.635, 6.54, 11.043], [0.643, 9.047, 8.065], [0.4, 2.81, 6.828], [0.652, 1.092, 10.29], [2.182, 4.626, 6.369], [7.78, 8.265, 12.23], [7.042, 0.547, 12.59], [7.006, 9.18, 5.655], [5.868, 2.868, 6.344], [1.496, 6.551, 8.139], [10.315, 5.756, 6.31], [2.732, 6.544, 14.007], [6.407, 7.963, 9.95], [8.16, 8.385, 6.489], [6.237, 0.471, 11.183], [1.747, 10.454, 10.308], [10.125, 0.452, 6.438], [8.85, 5.644, 6.978], [10.08, 1.002, 11.519], [0.329, 9.528, 6.527], [2.221, 7.806, 10.168], [4.987, 1.571, 8.404], [2.21, 5.022, 10.896], [4.706, 4.09, 13.198], [9.874, 1.693, 7.409], [0.62, 9.418, 13.425], [4.883, 10.14, 11.236], [2.157, 7.042, 5.63], [8.848, 5.996, 20.233], [6.983, 7.229, 11.306], [6.594, 5.268, 14.517], [2.204, 6.984, 12.504], [5.635, 9.435, 7.82], [4.702, 1.822, 6.811], [6.578, 3.609, 8.706], [3.113, 8.473, 7.682], [5.426, 5.546, 13.431], [7.345, 9.126, 18.524], [1.97, 3.516, 8.717], [2.535, 3.614, 10.179], [10.328, 1.296, 8.894], [8.047, 4.34, 6.514], [5.45, 2.711, 9.5], [7.188, 3.207, 7.236], [5.518, 9.542, 6.207], [3.451, 2.095, 22.682], [10.45, 0.625, 24.076], [3.137, 10.294, 20.387], [6.946, 2.094, 22.687], [5.196, 4.582, 24.452], [5.202, 7.023, 24.503], [8.822, 6.811, 17.223], [5.202, 9.832, 24.448], [9.814, 0.161, 18.314], [1.068, 2.516, 14.113], [8.579, 8.734, 20.842], [8.606, 7.61, 19.099], [1.396, 0.726, 19.936], [0.079, 4.842, 20.437], [10.448, 4.622, 22.495], [10.445, 7.346, 22.69], [10.456, 9.874, 22.491], [6.616, 6.685, 19.06], [1.703, 9.829, 24.446], [1.961, 7.626, 18.94], [3.448, 4.623, 22.497], [3.434, 4.528, 20.405], [10.448, 2.097, 22.689], [3.072, 3.025, 14.074], [1.938, 8.657, 20.826], [3.449, 7.344, 22.693], [8.696, 4.582, 24.451], [8.482, 2.04, 16.484], [6.953, 7.342, 22.684], [1.155, 0.256, 17.738], [10.153, 10.081, 20.396], [4.999, 5.957, 20.711], [1.703, 1.77, 24.499], [3.451, 0.624, 24.074], [9.934, 1.67, 15.258], [8.695, 7.026, 24.51], [0.833, 1.986, 16.878], [3.768, 1.366, 13.328], [1.815, 5.974, 20.081], [3.455, 9.868, 22.492], [6.949, 5.876, 24.079], [8.697, 3.212, 22.978], [6.781, 8.766, 15.878], [4.002, 7.215, 18.643], [6.033, 1.077, 15.95], [2.724, 9.578, 18.482], [6.948, 0.627, 24.078], [8.698, 8.462, 22.975], [6.977, 1.017, 18.483], [1.696, 4.578, 24.451], [8.703, 9.835, 24.443], [5.224, 3.476, 20.813], [6.926, 4.794, 20.349], [1.698, 8.46, 22.975], [10.243, 4.975, 15.89], [4.887, 0.639, 19.971], [8.595, 0.773, 20.561], [5.196, 1.775, 24.505], [5.198, 3.214, 22.977], [5.202, 8.46, 22.976], [1.692, 7.021, 24.505], [6.949, 9.872, 22.494], [10.444, 5.874, 24.081], [6.83, 10.29, 20.131], [10.217, 7.627, 15.212], [1.7, 3.212, 22.975], [3.446, 5.874, 24.082], [6.878, 3.89, 18.606], [8.697, 1.775, 24.504], [6.95, 4.62, 22.496], [7.492, 10.469, 16.663], [8.678, 3.597, 20.839], [2.288, 7.868, 14.849], [8.92, 10.442, 15.041], [1.074, 6.706, 17.331], [6.504, 6.77, 16.33], [6.431, 2.303, 14.058], [3.688, 2.96, 15.89], [10.265, 3.061, 12.357], [0.105, 4.069, 18.682], [5.159, 2.376, 17.964], [8.812, 2.468, 13.787], [8.938, 9.89, 12.847], [1.713, 3.528, 20.924], [4.36, 6.577, 14.191], [1.728, 4.215, 16.907], [5.797, 6.399, 12.095], [2.245, 5.075, 14.405], [8.917, 2.46, 18.709], [0.019, 8.391, 19.122], [2.914, 9.99, 12.207], [5.307, 8.606, 20.623]]}, "structure_after_r2SCAN": {"cell_angstrom": [10.5, 10.5, 30.0], "elements": "Si O O O O Si Si O O O Si O Si O O Si Si O Si Si O O O O O O O Si O O Si O O O O O O O Si O Si Si O O Si O Si O O O O Si O O O O Si O O O Si O O Si O O Si O O Si Si Si O Hf Hf O O O O O O O O Hf O Hf O O O O O Hf O Hf O Hf O O O O O Hf Hf O O Hf Hf O O O O O Hf Hf O O O O Hf Hf O O O O Hf Hf O O O O Hf Hf O O Hf Hf O Hf Hf O O O Hf O O O O Pm Pm O Eu O Pm O Eu O O Pm O O Pm O Pm O", "tags": "00000101101101110010101010110010110000110110010101101101111000011010010022122212111111222121212112212111221211122211112212211211122222211221221111111111111111111111", "positions_angstrom": [[2.89, 8.423, 6.065], [7.888, 6.806, 6.414], [8.286, 2.009, 7.392], [9.665, 8.575, 5.917], [4.387, 8.602, 5.49], [9.825, 6.866, 16.135], [6.776, 9.222, 8.947], [4.073, 3.429, 10.117], [1.519, 2.42, 10.916], [8.072, 8.752, 8.083], [0.819, 8.972, 14.828], [8.037, 6.115, 10.959], [1.938, 3.24, 7.132], [7.078, 10.478, 9.901], [3.111, 4.433, 18.361], [9.328, 5.604, 10.163], [1.843, 8.073, 8.606], [3.144, 2.26, 6.653], [4.692, 7.858, 19.392], [1.388, 6.0, 6.607], [6.042, 2.108, 10.835], [4.971, 0.527, 5.9], [0.622, 9.85, 16.158], [1.742, 9.541, 5.708], [0.066, 6.532, 10.752], [8.966, 5.626, 8.602], [9.735, 4.086, 10.391], [1.643, 6.557, 11.077], [0.643, 9.047, 8.065], [0.4, 2.81, 6.828], [0.571, 1.024, 10.307], [2.182, 4.626, 6.369], [7.686, 8.403, 12.248], [7.106, 0.751, 12.575], [7.006, 9.18, 5.655], [5.868, 2.868, 6.344], [1.496, 6.551, 8.139], [10.315, 5.756, 6.31], [2.685, 6.909, 14.087], [6.412, 7.975, 9.935], [8.16, 8.385, 6.489], [6.26, 0.504, 11.206], [1.711, 10.427, 10.369], [10.125, 0.452, 6.438], [8.85, 5.644, 6.978], [9.958, 0.904, 11.506], [0.329, 9.528, 6.527], [2.241, 7.77, 10.16], [4.987, 1.571, 8.404], [2.222, 5.009, 11.005], [4.676, 4.505, 13.508], [9.874, 1.693, 7.409], [0.716, 9.831, 13.486], [4.856, 10.281, 11.504], [2.157, 7.042, 5.63], [8.339, 6.603, 19.894], [6.996, 7.31, 11.309], [6.598, 6.106, 14.626], [2.067, 7.05, 12.583], [5.635, 9.435, 7.82], [4.702, 1.822, 6.811], [6.578, 3.609, 8.706], [3.113, 8.473, 7.682], [5.428, 5.966, 13.526], [6.825, 9.645, 18.125], [1.97, 3.516, 8.717], [2.458, 3.601, 10.206], [10.328, 1.296, 8.894], [8.047, 4.34, 6.514], [5.416, 2.738, 9.486], [7.188, 3.207, 7.236], [5.518, 9.542, 6.207], [2.886, 2.758, 22.387], [9.885, 1.287, 23.78], [2.535, 10.992, 20.076], [6.381, 2.757, 22.391], [4.63, 5.244, 24.157], [4.636, 7.686, 24.208], [8.468, 7.361, 16.916], [4.637, 10.494, 24.153], [9.139, 0.844, 17.986], [0.8, 3.274, 13.906], [8.02, 9.328, 20.513], [8.114, 8.204, 18.786], [0.748, 1.368, 19.599], [-0.41, 5.463, 20.124], [9.882, 5.285, 22.2], [9.88, 8.008, 22.394], [9.89, 10.536, 22.196], [6.096, 7.281, 18.698], [1.138, 10.491, 24.151], [1.428, 8.3, 18.6], [2.882, 5.286, 22.201], [2.936, 5.175, 20.152], [9.883, 2.76, 22.394], [2.786, 3.494, 14.067], [1.367, 9.329, 20.521], [2.883, 8.006, 22.397], [8.131, 5.245, 24.155], [7.852, 3.014, 16.506], [6.388, 8.004, 22.388], [0.512, 0.868, 17.403], [9.603, 10.683, 20.113], [4.473, 6.592, 20.375], [1.137, 2.433, 24.203], [2.886, 1.287, 23.778], [9.31, 3.255, 15.283], [8.129, 7.689, 24.214], [0.394, 2.6, 16.567], [3.651, 1.914, 13.238], [1.294, 6.621, 19.737], [2.889, 10.531, 22.196], [6.384, 6.538, 23.784], [8.132, 3.875, 22.682], [7.314, 9.579, 15.286], [3.444, 7.934, 18.374], [5.76, 1.621, 15.71], [2.173, 10.301, 18.231], [6.382, 1.289, 23.782], [8.133, 9.124, 22.679], [6.511, 1.569, 18.283], [1.131, 5.241, 24.156], [8.137, 10.498, 24.147], [4.663, 4.138, 20.618], [6.386, 5.445, 20.075], [1.133, 9.122, 22.679], [9.809, 5.294, 15.719], [4.333, 1.225, 19.637], [8.051, 1.337, 20.347], [4.631, 2.438, 24.21], [4.632, 3.877, 22.682], [4.636, 9.123, 22.68], [1.127, 7.683, 24.209], [6.384, 10.534, 22.199], [9.878, 6.537, 23.785], [6.284, 10.832, 19.813], [10.096, 7.844, 14.829], [1.134, 3.875, 22.68], [2.88, 6.536, 23.787], [6.339, 4.392, 18.472], [8.131, 2.437, 24.209], [6.384, 5.282, 22.2], [7.435, 11.275, 16.464], [8.118, 4.269, 20.621], [2.274, 8.25, 14.907], [8.941, 11.658, 15.125], [0.638, 7.086, 17.116], [6.375, 7.783, 15.974], [6.059, 2.504, 13.691], [3.122, 3.167, 15.914], [9.893, 3.013, 12.162], [-0.43, 4.546, 18.455], [4.784, 2.875, 17.661], [8.219, 3.428, 13.629], [8.777, 9.919, 13.361], [1.19, 4.191, 20.646], [4.319, 7.102, 14.103], [1.467, 4.664, 16.878], [5.767, 6.491, 12.033], [2.297, 5.528, 14.794], [8.298, 3.049, 18.703], [-0.518, 9.042, 18.794], [2.803, 10.468, 12.296], [4.845, 9.204, 20.329]]}, "notes_on_the_results": {"known_limit": "Where our DFT code holds a lanthanide's 4f shell in the core, it uses pslibrary's PAW files with an added f projector. That projector was set by agreement with VASP, so a repeat in VASP isn't wholly independent. "}, "run_times": ["melt and quench of 2 cells with the learned potential PET-MAD, 64 runs (164 atoms): 1,916 to 7,999 s each on 4 vCPUs (AMD EPYC, Intel Xeon).", "r²SCAN relaxation in VASP, 128 runs (164 atoms): 861 to 7,116 s each on 16 vCPUs (AMD EPYC, Intel Xeon).", "HSE06 single point in VASP, 4 runs (164 atoms): 1,146 to 2,007 s each on 16 vCPUs (AMD EPYC)."]}